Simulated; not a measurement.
{"formula": "CuZn", "space_group": "Pm-3m", "property": "sound speeds, the Debye temperature, and rough estimates of the thermal conductivity", "method": {"name": "Christoffel's equation for sound, starting from the crystal as relaxed in vdW-DF-cx", "program": "VASP 6.6.1", "run_in": "vdW-DF-cx", "by_quantity": ["Debye temperature, longitudinal speed of sound, transverse speed of sound: vdW-DF-cx, from the elastic constants"], "in_general": "The elastic constants, from strained cells in the ground state's own method, give the speeds and the Debye temperature. Cahill's model gives the conductivity of a glass, and Slack's formula a rough one for the crystal, with no scattering calculated and the anharmonicity guessed from Poisson's ratio. In our test on 51 measured crystals, with r²SCAN's elastic constants, Slack's was typically off by a factor of 2.6, either way. The ground state's own program gives the stresses. Our own scripts fit the elastic constants to them, and apply the published formulas."}, "structure": {"cell": {"a": 2.92}, "sites": [["Cu", "1a", 0, 0, 0], ["Zn", "1b", 0.5, 0.5, 0.5]], "relaxed_in": "vdW-DF-cx", "starting_structure": "a measured one from the Crystallography Open Database"}, "values": {"longitudinal_sound_speed_of_a_polycrystal_in_km/s": 4.56, "shear_sound_speed_of_a_polycrystal_in_km/s": 2.02, "Debye_mean_of_the_sound_speeds_in_km/s": 1.98, "highest_sound_speed_in_any_direction_in_km/s": 5.45, "lowest_sound_speed_in_any_direction_in_km/s": 0.8, "acoustic_impedance_of_a_polycrystal_in_MRayl": 39.2, "Debye_temperature_from_the_elastic_constants_in_K": 255, "least_lattice_thermal_conductivity_at_300_K_by_Cahill's_model_in_W/(m_K)": 0.81, "lattice_thermal_conductivity_at_300_K_by_Slack's_formula_in_W/(m_K)": null}, "notes_on_the_results": {"notes": ["Sound, from the elastic constants by VASP's vdW-DF-cx: in a polycrystal 4.56 km/s lengthwise and 2.02 in shear, from a bulk modulus of 132 GPa, a shear modulus of 35.1 GPa and a density of 8.60 g/cm³. Its acoustic impedance is 39.2 MRayl.", "The three waves' speeds in km/s are 4.02, 3.28 and 3.28 along a. Over all directions they range from 0.80 to 5.45.", "Debye temperature: 255 K, from a mean speed of 1.98 km/s, which is over the single crystal's directions and weights the slowest waves most.", "Cahill's model gives 0.81 W/(m K) at 300 K for the conductivity that its lattice would have as a glass, which is roughly the least that it could have.", "In vdW-DF-cx it is a metal, whose electrons carry and scatter heat, so Slack's estimate is left out."]}, "run_times": {"this_calculation": ["The learned potential PET-OMat, finite-difference Hessian to precondition DFT's relaxation, 2 runs (2 atoms): 1 s each on 4 vCPUs (Intel Xeon).", "VASP, vdW-DF-cx relaxation in a fixed cell for the elastic constants, 2 runs (2 atoms, 28×28×28 k-mesh, 1 step): 3.0 to 3.1 min each on 16 vCPUs.", "Together these used 97 vCPU-minutes."]}}